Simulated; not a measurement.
{"material": "amorphous SiO₂/largely crystalline HfO₂ with an oxide layer of Ba, at 10.9×10¹⁴ cations/cm²", "family": "thinner and thicker dipole layers between amorphous silica and largely crystalline hafnia", "design": {"dopant": "Ba", "codopant": null, "share": 50, "cations": 12}, "added_cations_1e14_per_cm2": {"Ba": 10.88}, "method": "Learned potentials made this structure. NEP89 quenched the two films, and PET-MAD relaxed them, and then, with every mass set to 25 u, melted the middle of the stack at 5000 K, held it at 3200 K for 4.5 ps, cooled it to 1400 K in 9 ps and then to 100 K, and relaxed it. r²SCAN at 500 eV (PAW, Γ point, dipole correction) then relaxed it for up to 12 steps, towards 0.12 eV/Å. Atoms tagged 0 stayed where the potentials put them, and those tagged 2 moved as one body. The undoped stacks' and crystalline oxides' values were calculated beforehand in the DFT code, with the same PAW files. A threshold shift is the vacuum step of a blank, which is the same stack with a layer of HfO₂, less this stack's. The blank's layer has as many cations as this one. What HSE06 adds to the blank is taken from a blank with eight. No cell was tested for whether bonds still join the silica to the hafnia.", "check_against_measurements": "At this dose the method failed its check. With La, Al and Y, mean shifts from the blank were 0.37 V off, where predicting no shift gives 0.29, though the three came out in the measured order. From the stack with no layer, which wasn't the check's zero, they were 0.20 V off. The measured values were interpolated or scaled from other doses, and the other elements and quantities are unchecked at this one. No measured shift was compared for Ba.", "limits": "There is no silicon channel, gate metal or fixed charge, and the layer was put at the interface by hand. The potentials have no explicit long-range electrostatics. PET-MAD's energies favour large dipoles more than r²SCAN's do, so it probably exaggerates differences between layers. The slab's free faces can set its gap. The melt's height is fixed by an assumed volume for each oxide, which the added thickness mostly repeats.", "note": "This is one small glass. Its step scatters from glass to glass by 0.6 to 1.2 V, depending on the layer, so only the mean of many is a prediction. A state's shares are as the DFT code divides it among the atoms, and another division would give other shares.", "zero_of_the_shifts": "The blank only adds HfO₂ to HfO₂, which should shift nothing, yet its vacuum step lies 0.41 ± 0.05 V from that of the stack with no layer, for an unknown cause. So the zero of these shifts is unsure by about that much, and those from the blank were mostly more negative than the measured ones.", "threshold_shift_of_all_cells_V": {"mean": -1.905, "standard_error": 0.092, "cells": 128, "mean_from_the_stack_with_no_layer": -1.495}, "r2SCAN": {"vacuum_step_hafnia_less_silica_eV": -0.173, "slab_gap_eV": 3.478, "highest_filled_state_shares": {"Si": 0.0, "O": 0.91, "Hf": 0.01, "Ba": 0.08}, "lowest_empty_state_shares": {"Si": 0.11, "O": 0.58, "Hf": 0.02, "Ba": 0.29}, "threshold_shift_V": -1.49, "largest_force_left_eV_per_angstrom": 0.076, "dopants": {"Ba": {"effective_coordination_number": 4.9, "oxygen_bond_angstrom": 2.665, "share_of_its_oxygens_on_Si": 0.41, "share_of_its_oxygens_on_Hf": 0.54}}, "Si_O_Si_bridges": 44, "oxygens_on_one_Si": 8, "O_O_bonds": 0}, "structure_from_the_learned_potentials": {"cell_angstrom": [10.5, 10.5, 31.0], "elements": "Si O O Si O O O O O O O O O O Si O O O O Si O Si O Si O O O Si O O Si O Si Si O O O O O Si O O Si Si Si Si Si O O O O O O Si Si O O O Si Si Si Si O O O O O O Si Si O O O O O Hf O O Hf Hf O O O Hf Hf O Hf O Hf O O Hf O O O O O O O O O O Hf Hf O Hf O Hf Hf Hf O O Hf O O O O O O O O Hf O O O O O O Hf O O Hf O Hf Hf O Hf O Hf Hf Hf O O O Ba Ba Ba O O Ba O Ba O O Ba Ba O Ba Ba O Ba Ba O Ba O O O O", "tags": "011000001100101101111111010100100110011011101011111001101100001100000110122221121212221222111222221221211121111121112211121121211222111122212122111111111111111111111111", "positions_angstrom": [[5.218, 5.362, 7.847], [2.013, 6.153, 10.966], [8.114, 3.82, 9.188], [4.324, 3.213, 5.958], [1.137, 1.319, 5.774], [6.629, 0.207, 5.976], [0.399, 10.289, 7.928], [4.559, 6.758, 7.288], [2.411, 3.916, 9.875], [1.968, 0.126, 12.35], [2.836, 3.386, 5.316], [2.194, 7.564, 6.504], [0.699, 8.174, 9.914], [7.838, 1.337, 8.094], [1.517, 2.79, 9.198], [10.052, 5.655, 9.926], [4.456, 1.588, 6.087], [8.847, 9.209, 9.276], [6.7, 4.931, 11.449], [8.767, 0.972, 14.858], [5.46, 5.714, 9.406], [4.632, 9.654, 9.246], [3.843, 10.18, 10.541], [7.663, 0.606, 12.007], [0.028, 6.51, 5.355], [8.018, 1.516, 10.693], [10.154, 7.907, 7.509], [0.474, 6.754, 10.755], [5.563, 3.87, 5.082], [4.366, 4.037, 7.381], [2.768, 0.775, 11.16], [4.326, 9.26, 6.135], [7.028, 4.199, 5.784], [9.557, 4.515, 8.867], [10.347, 6.963, 12.193], [3.38, 8.829, 8.5], [7.637, 2.713, 5.992], [6.078, 9.047, 9.728], [8.54, 1.27, 13.188], [1.472, 2.885, 6.052], [4.146, 4.544, 11.559], [7.582, 7.146, 10.409], [6.177, 6.358, 10.76], [0.607, 7.782, 6.186], [2.508, 4.597, 11.333], [0.201, 0.11, 6.307], [7.618, 8.76, 10.229], [5.834, 3.006, 12.746], [7.716, 10.293, 15.236], [5.944, 2.808, 9.98], [3.821, 1.882, 11.782], [1.792, 2.91, 7.644], [9.182, 0.542, 5.995], [5.557, 3.748, 11.295], [7.459, 2.331, 9.397], [9.522, 5.233, 7.405], [6.081, 0.496, 12.374], [1.876, 1.394, 9.936], [10.381, 8.952, 8.741], [7.81, 1.194, 6.492], [5.103, 0.162, 6.528], [3.623, 8.076, 7.074], [10.45, 3.203, 9.264], [7.97, 9.534, 11.644], [5.194, 0.178, 8.136], [0.514, 9.245, 5.471], [6.644, 5.122, 7.079], [0.252, 3.848, 5.579], [9.777, 5.136, 5.818], [4.999, 1.591, 12.908], [1.618, 4.003, 12.508], [8.309, 4.967, 5.096], [3.565, 4.039, 22.198], [5.463, 8.456, 24.093], [5.464, 5.737, 23.909], [1.966, 6.991, 25.491], [1.965, 5.738, 23.909], [5.718, 9.002, 20.03], [5.782, 7.409, 18.342], [5.461, 1.736, 25.482], [3.705, 8.672, 22.145], [3.711, 0.443, 25.847], [3.401, 1.401, 21.305], [7.212, 9.574, 24.379], [0.213, 4.328, 24.397], [1.96, 3.211, 24.1], [2.035, 2.768, 18.121], [7.21, 2.883, 25.916], [8.96, 1.736, 25.485], [8.963, 3.214, 24.104], [5.666, 3.83, 20.08], [0.47, 5.293, 20.479], [8.563, 1.291, 20.492], [7.212, 8.137, 25.913], [1.956, 0.487, 23.896], [8.967, 5.742, 23.915], [8.96, 0.489, 23.896], [1.965, 8.458, 24.093], [0.06, 6.752, 21.797], [0.211, 2.882, 25.918], [5.461, 0.485, 23.895], [10.396, 6.282, 18.898], [3.713, 4.326, 24.389], [2.034, 2.552, 21.962], [0.122, 9.281, 22.297], [5.623, 8.023, 21.669], [3.714, 8.139, 25.912], [1.78, 8.013, 21.719], [7.156, 5.084, 20.482], [8.899, 7.912, 22.041], [0.964, 1.192, 19.01], [5.184, 6.398, 20.268], [5.464, 6.99, 25.492], [1.776, 3.645, 20.204], [9.661, 9.899, 18.308], [7.42, 3.805, 22.211], [7.21, 0.441, 25.852], [3.716, 5.694, 25.864], [1.046, 3.629, 16.702], [9.087, 4.19, 20.239], [0.326, 1.492, 21.69], [3.714, 9.574, 24.375], [7.308, 6.672, 21.733], [7.233, 8.569, 17.589], [7.214, 5.694, 25.869], [9.054, 8.676, 20.274], [8.964, 8.46, 24.101], [0.254, 4.033, 22.288], [9.173, 2.786, 21.734], [5.463, 3.21, 24.097], [0.221, 5.695, 25.872], [1.96, 1.736, 25.484], [1.464, 9.121, 20.135], [3.829, 4.792, 20.292], [10.333, 0.004, 20.26], [10.061, 7.684, 16.601], [0.215, 9.576, 24.377], [0.208, 0.441, 25.852], [8.966, 6.993, 25.497], [9.073, 7.855, 18.325], [7.213, 4.328, 24.394], [2.348, 6.303, 20.659], [3.711, 2.884, 25.913], [0.218, 8.139, 25.911], [9.191, 4.451, 12.575], [3.023, 8.172, 12.448], [1.875, 2.098, 14.388], [7.631, 6.271, 18.874], [4.379, 1.232, 14.304], [1.11, 9.915, 16.861], [5.301, 7.143, 11.807], [7.661, 0.682, 17.92], [3.79, 7.587, 14.69], [5.421, 6.148, 16.899], [5.672, 5.664, 14.393], [5.837, 1.718, 21.692], [8.508, 2.291, 15.754], [5.128, 9.533, 15.557], [9.124, 4.689, 16.728], [3.379, 4.325, 18.406], [2.78, 6.364, 16.821], [3.549, 10.299, 19.382], [8.243, 5.696, 14.442], [9.115, 8.114, 14.237], [10.315, 0.458, 14.963], [3.014, 1.376, 17.158], [4.117, 8.423, 17.731], [7.197, 9.196, 22.339]]}, "structure_after_r2SCAN": {"cell_angstrom": [10.5, 10.5, 31.0], "elements": "Si O O Si O O O O O O O O O O Si O O O O Si O Si O Si O O O Si O O Si O Si Si O O O O O Si O O Si Si Si Si Si O O O O O O Si Si O O O Si Si Si Si O O O O O O Si Si O O O O O Hf O O Hf Hf O O O Hf Hf O Hf O Hf O O Hf O O O O O O O O O O Hf Hf O Hf O Hf Hf Hf O O Hf O O O O O O O O Hf O O O O O O Hf O O Hf O Hf Hf O Hf O Hf Hf Hf O O O Ba Ba Ba O O Ba O Ba O O Ba Ba O Ba Ba O Ba Ba O Ba O O O O", "tags": "011000001100101101111111010100100110011011101011111001101100001100000110122221121212221222111222221221211121111121112211121121211222111122212122111111111111111111111111", "positions_angstrom": [[5.218, 5.362, 7.847], [2.044, 6.148, 10.889], [8.132, 3.815, 9.172], [4.324, 3.213, 5.958], [1.137, 1.319, 5.774], [6.629, 0.207, 5.976], [0.399, 10.289, 7.928], [4.559, 6.758, 7.288], [2.471, 3.9, 9.835], [1.977, 0.085, 12.294], [2.836, 3.386, 5.316], [2.194, 7.564, 6.504], [0.704, 8.178, 9.905], [7.838, 1.337, 8.094], [1.534, 2.788, 9.201], [10.067, 5.668, 9.905], [4.456, 1.588, 6.087], [8.842, 9.214, 9.238], [6.731, 4.921, 11.408], [8.817, 0.815, 14.762], [5.465, 5.708, 9.397], [4.648, 9.638, 9.237], [3.872, 10.172, 10.524], [7.681, 0.585, 11.972], [0.028, 6.51, 5.355], [8.029, 1.516, 10.67], [10.154, 7.907, 7.509], [0.498, 6.748, 10.74], [5.563, 3.87, 5.082], [4.366, 4.037, 7.381], [2.782, 0.752, 11.122], [4.326, 9.26, 6.135], [7.028, 4.199, 5.784], [9.57, 4.518, 8.872], [10.402, 6.934, 12.185], [3.38, 8.829, 8.5], [7.637, 2.713, 5.992], [6.091, 9.02, 9.687], [8.565, 1.271, 13.131], [1.472, 2.885, 6.052], [4.174, 4.555, 11.532], [7.611, 7.129, 10.35], [6.215, 6.352, 10.734], [0.607, 7.782, 6.186], [2.544, 4.603, 11.282], [0.201, 0.11, 6.307], [7.628, 8.744, 10.199], [5.85, 2.993, 12.691], [7.723, 10.153, 15.045], [5.949, 2.814, 9.938], [3.821, 1.878, 11.722], [1.792, 2.91, 7.644], [9.182, 0.542, 5.995], [5.576, 3.753, 11.258], [7.466, 2.333, 9.389], [9.522, 5.233, 7.405], [6.091, 0.49, 12.296], [1.884, 1.38, 9.908], [10.381, 8.952, 8.741], [7.81, 1.194, 6.492], [5.103, 0.162, 6.528], [3.623, 8.076, 7.074], [10.472, 3.216, 9.286], [7.981, 9.515, 11.607], [5.194, 0.178, 8.136], [0.514, 9.245, 5.471], [6.644, 5.122, 7.079], [0.252, 3.848, 5.579], [9.777, 5.136, 5.818], [5.01, 1.581, 12.834], [1.633, 3.998, 12.435], [8.309, 4.967, 5.096], [3.833, 3.795, 21.924], [5.727, 8.217, 23.81], [5.728, 5.498, 23.626], [2.23, 6.753, 25.208], [2.229, 5.499, 23.626], [6.041, 8.789, 19.749], [6.044, 7.159, 18.083], [5.725, 1.497, 25.199], [3.968, 8.43, 21.834], [3.975, 0.204, 25.564], [3.654, 1.172, 21.033], [7.476, 9.335, 24.096], [0.477, 4.09, 24.113], [2.224, 2.972, 23.817], [2.267, 2.508, 17.905], [7.473, 2.645, 25.633], [9.224, 1.498, 25.202], [9.226, 2.976, 23.821], [5.922, 3.598, 19.792], [0.732, 5.037, 20.219], [8.805, 1.029, 20.258], [7.476, 7.899, 25.63], [2.22, 0.249, 23.612], [9.231, 5.504, 23.632], [9.223, 0.25, 23.613], [2.229, 8.22, 23.809], [0.32, 6.496, 21.522], [0.474, 2.644, 25.635], [5.725, 0.247, 23.612], [10.673, 6.001, 18.62], [3.976, 4.087, 24.106], [2.283, 2.306, 21.711], [0.383, 9.035, 22.014], [5.901, 7.8, 21.384], [3.978, 7.901, 25.628], [2.038, 7.75, 21.447], [7.411, 4.836, 20.229], [9.156, 7.644, 21.793], [1.221, 0.929, 18.801], [5.441, 6.167, 20.008], [5.727, 6.751, 25.208], [2.033, 3.391, 19.951], [9.878, 9.664, 18.082], [7.67, 3.56, 21.936], [7.473, 0.203, 25.569], [3.98, 5.456, 25.581], [1.204, 3.325, 16.514], [9.34, 3.933, 19.967], [0.576, 1.245, 21.443], [3.978, 9.336, 24.092], [7.566, 6.425, 21.473], [7.536, 8.238, 17.252], [7.478, 5.456, 25.586], [9.312, 8.394, 20.019], [9.228, 8.222, 23.818], [0.51, 3.786, 22.014], [9.431, 2.536, 21.474], [5.727, 2.972, 23.814], [0.485, 5.457, 25.589], [2.223, 1.497, 25.2], [1.697, 8.822, 19.848], [4.084, 4.547, 20.02], [10.58, -0.256, 20.03], [10.397, 7.482, 16.39], [0.478, 9.338, 24.094], [0.472, 0.203, 25.569], [9.23, 6.754, 25.214], [9.35, 7.604, 18.082], [7.476, 4.09, 24.111], [2.608, 6.055, 20.37], [3.974, 2.645, 25.63], [0.482, 7.9, 25.628], [9.267, 4.339, 12.525], [3.033, 8.13, 12.422], [1.864, 2.006, 14.257], [7.899, 6.01, 18.619], [4.383, 1.216, 14.219], [1.304, 9.742, 16.601], [5.358, 7.152, 11.781], [7.771, 0.345, 17.822], [3.773, 7.538, 14.626], [5.568, 5.876, 16.724], [5.742, 5.577, 14.283], [6.087, 1.493, 21.422], [8.605, 2.063, 15.759], [5.153, 9.515, 15.429], [9.246, 4.412, 16.645], [3.59, 4.078, 18.147], [2.838, 6.244, 16.76], [3.773, 10.025, 19.172], [8.324, 5.497, 14.377], [9.118, 7.971, 14.256], [10.344, 0.247, 14.788], [3.252, 1.112, 16.951], [4.397, 8.213, 17.536], [7.473, 8.954, 22.06]]}, "run_times": ["melt and quench of 2 cells with the learned potential PET-MAD, 64 runs (168 atoms): 2,013 to 5,289 s each on 4 vCPUs (AMD EPYC, Intel Xeon).", "r²SCAN relaxation, 127 runs (168 atoms): 137 to 1,746 s each on 16 vCPUs (AMD EPYC, Intel Xeon).", "HSE06 single point, 4 runs (168 atoms): 495 to 1,125 s each on 16 vCPUs (AMD EPYC, Intel Xeon).", "r²SCAN relaxation (168 atoms): 643 s on 16 vCPUs (AMD EPYC)."]}